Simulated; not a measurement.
{"formula": "ZrPdGe", "space_group": "Pnma", "property": "vacancy", "of": {"defect": "Ge vacancy", "charge": 0}, "method": {"name": "r²SCAN supercell, relaxed in a fixed cell", "program": "dft", "known_error": "In 25 pure metals the vacancy's energy was 0.3 eV from the measured one on average and up to 1.1 eV off; no alloy or metallic compound was checked, and of magnetic compounds only two oxides, whose O vacancies were 0.3 and 0.9 eV too high."}, "notes": ["It is in a supercell of 48 atoms that repeats every 10.2 Å.", "In the compound the chemical potential of Ge is at most its element's, and wherever it is lower, the vacancy costs less by as much."], "values": {"formation_energy_with_its_atom_put_in_its_element_eV": 3.24, "the_same_with_no_atom_moved_eV": 3.6, "element_as": "Ge (space group Fd-3m)", "change_of_net_moment_muB": 0.0}, "structure": {"cell": {"a": 6.707, "b": 3.963, "c": 7.736}, "sites": [["Zr", "4c", 0.0299, 0.25, 0.1849], ["Pd", "4c", 0.1412, 0.25, 0.5614], ["Ge", "4c", 0.2521, 0.25, 0.8773]], "relaxed_in": "r²SCAN", "starting_structure": "a calculated one from the Materials Project"}, "ground_state": {"method": "r²SCAN", "program": "dft", "energy_above_hull_meV_per_atom": 0, "magnetic_order": "none"}, "notes_on_the_results": {"notes": ["Relaxing moves the nearest atoms: 4 Pd by between 0.22 Å inwards and 0.01 Å outwards; 5 Zr by between 0.15 Å inwards and 0.01 Å outwards. The only distance that shortens by 0.4 Å or more, to under 3.6 Å, is Pd–Pd, from 3.96 to 3.52 Å.", "A learned potential (PET-OMat) gave DFT its first guess, and found no other low minimum by pushing the atoms around this vacancy."]}, "run_times": {"this_property": ["The learned potential PET-OMat, relaxations of a supercell with a vacancy (47 atoms, 1 defect position): 17 s on 16 vCPUs (Intel Xeon).", "r²SCAN relaxation in a fixed cell, 2 runs (3×3×3 k-mesh): 50 s (48 atoms, 4 steps) and 65 s (47 atoms, 5 steps) on 16 vCPUs (Intel Xeon).", "r²SCAN single point, 5 runs: from 13 s (12 atoms, 768 k-points) to 3.2 min (47 atoms, 192 k-points) on 16 vCPUs (Intel Xeon), summing to 7.3 min.", "r²SCAN single point (12 atoms, 108 k-points): 16 s on 4 vCPUs (Intel Xeon).", "Together these used 2.6 vCPU-hours.", "Its runs, timed or not, include those on the perfect crystal, but not any shared ones behind its element's energy."]}}